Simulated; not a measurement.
{"formula": "CuMg30MnO32", "space_group": "P4/mmm", "property": "relaxed structure and formation energy", "method": {"name": "r²SCAN+U (U = 1.7 eV on Mn)", "program": "dft", "known_error": "On oxides and halides with a U in our tests, it missed measured formation enthalpies by 0.03 eV per atom and volumes by 1% on average. Its competing phases and elements may have used any of our builds. Put on one zero, their energies agreed within 0.13 meV per atom in nine of ten, but about one magnetic run in fifty ended in another state."}, "notes": ["A learned potential took the relaxation's first steps, and DFT finished it. No distortion of lower symmetry was looked for, except any that an order of spins or orbitals brings, so the crystal may be unstable against one.", "The hull is built from a list of measured and predicted phases of these elements, in the same method. Most of those were relaxed by a learned potential and then loosely by DFT, which in a few left the potential's cell as it was.", "The energies of the metals with a U, and of O₂, F₂ and Cl₂, each have a shift that is fitted to measured formation enthalpies.", "A label such as Mg1 counts that element's sites, in the structure's order.", "The formation energy is relative to fcc Cu, hcp Mg, Mn's fitted energy and O₂'s fitted energy.", "Our list of phases has no other structure of this formula, so none was compared.", "The relaxed crystal is itself among the listed phases, one from the Materials Project.", "r²SCAN binds monovalent Cu in oxides too weakly against divalent Cu and the metal, by about 0.1 eV for each Cu atom in our test against measurement. So it makes Cu₂O unstable against CuO and Cu, though the real one is stable.", "r²SCAN+U can choose the wrong magnetic order, or give one to a crystal that really has none."], "caution": "Some of these results are doubtful; see the notes after them.", "structure": {"cell": {"a": 8.444, "c": 8.39}, "sites": [["Cu", "1a", 0, 0, 0], ["Mg", "1c", 0.5, 0.5, 0], ["Mg", "1d", 0.5, 0.5, 0.5], ["Mg", "2e", 0, 0.5, 0.5], ["Mg", "2f", 0, 0.5, 0], ["Mg", "4j", 0.2493, 0.2493, 0], ["Mg", "4k", 0.2509, 0.2509, 0.5], ["Mg", "8s", 0.2516, 0, 0.2473], ["Mg", "8t", 0.2501, 0.5, 0.2495], ["Mn", "1b", 0, 0, 0.5], ["O", "2g", 0, 0, 0.2436], ["O", "2h", 0.5, 0.5, 0.2503], ["O", "4i", 0, 0.5, 0.2507], ["O", "4l", 0.2578, 0, 0], ["O", "4m", 0.2539, 0, 0.5], ["O", "4n", 0.2509, 0.5, 0], ["O", "4o", 0.2505, 0.5, 0.5], ["O", "8r", 0.2494, 0.2494, 0.2502]], "relaxed_in": "r²SCAN+U (U = 1.7 eV on Mn)", "before_relaxation": {"source": "a calculated one from the Materials Project", "space_group": "P4/mmm", "cell": {"a": 8.539, "c": 8.494}, "sites": [["Cu", "1a", 0, 0, 0], ["Mg", "1c", 0.5, 0.5, 0], ["Mg", "1d", 0.5, 0.5, 0.5], ["Mg", "2e", 0, 0.5, 0.5], ["Mg", "2f", 0, 0.5, 0], ["Mg", "4j", 0.2488, 0.2488, 0], ["Mg", "4k", 0.251, 0.251, 0.5], ["Mg", "8s", 0.2512, 0, 0.2475], ["Mg", "8t", 0.25, 0.5, 0.2495], ["Mn", "1b", 0, 0, 0.5], ["O", "2g", 0, 0, 0.252], ["O", "2h", 0.5, 0.5, 0.2504], ["O", "4i", 0, 0.5, 0.2507], ["O", "4l", 0.2578, 0, 0], ["O", "4m", 0.2538, 0, 0.5], ["O", "4n", 0.2508, 0.5, 0], ["O", "4o", 0.2505, 0.5, 0.5], ["O", "8r", 0.2494, 0.2494, 0.2502]]}}, "values": {"formation_energy_eV_per_atom": -2.936, "energy_above_hull_meV_per_atom": 17, "band_gap_eV": 0.61, "density_g_per_cm3": 3.77, "volume_Å3_per_atom": 9.35, "magnetic_order": "ferrimagnetic", "kind_of_order_is_decided_in_this_method": false, "net_moment_μB_per_formula_unit": 4.0, "dimensions_of_bonding": 3, "is_polar": false, "nearest_neighbours_Å": {"Cu–O": 2.04, "Mg–O": 2.05, "Mn–O": 2.14}, "neighbours": {"Cu": "6 O (2 at 2.04 and 4 at 2.18 Å) [CuO₆ octahedron]", "Mg1, Mg2, Mg3, Mg4, Mg5, Mg6, Mg7 and Mg8": "6 O at 2.05 to 2.12 Å [MgO₆ octahedron]", "Mn": "6 O (4 at 2.14 and 2 at 2.15 Å) [MnO₆ octahedron]", "O1": "1 Cu at 2.04 Å, 4 Mg at 2.12 Å and 1 Mn at 2.15 Å", "O2, O3, O6, O7 and O8": "6 Mg at 2.09 to 2.12 Å", "O4": "5 Mg (1 at 2.05, 2 at 2.08 and 2 at 2.11 Å) and 1 Cu at 2.18 Å", "O5": "5 Mg (1 at 2.08 and 4 at 2.12 Å) and 1 Mn at 2.14 Å"}, "shortest_distances_of_other_pairs_Å": {"Mg–Mg": 2.95, "Cu–Mg": 2.97, "Mg–Mn": 3.0}, "lowest_mixture_of_other_formulas": [{"formula": "MgO", "space_group": "Fm-3m", "share_of_atoms": 0.75, "formation_energy_eV_per_atom": -3.047, "structure_is_from": "the Materials Project"}, {"formula": "Mg6MnO8", "space_group": "Fm-3m", "share_of_atoms": 0.234, "formation_energy_eV_per_atom": -2.85, "structure_is_from": "the Materials Project"}, {"formula": "Cu", "share_of_atoms": 0.016}], "energy_above_that_mixture_meV_per_atom": 17}, "notes_on_the_results": {"notes": ["Through its 6 O, Cu shares edges with 12 Mg, and corners with 4 Mg and 2 Mn. Through its 6 O, each Mg shares edges with 0 to 1 Cu, 10 to 12 Mg and 0 to 1 Mn, and corners with 0 to 2 Cu, 4 to 6 Mg (Mg–O–Mg 176 to 180°) and 0 to 2 Mn. Through its 6 O, Mn shares edges with 12 Mg, and corners with 2 Cu and 4 Mg.", "The magnetic order is undecided, since the lowest states are too close to rank with confidence.", "Occupations of the d shells' natural orbitals, out of 1 for each spin, with U = 1.7 eV on Mn: Mn, majority 1.00 × 3, 0.99, 0.91 and minority 0.12 × 2, 0.04 × 3.", "Whether the band gap is direct is left open, since the calculated cell is nearly 32 copies of a smaller one, whose bands it folds together.", "The crystal has moments on Cu, which has no U, and in our tests on such compounds the gap in r²SCAN+U was typically a third of HSE06's."]}, "run_times": {"relaxation_and_ground_state": ["The learned potential PET-OMat, first guess at the structure, which DFT may not use (64 atoms): 11 s on 4 vCPUs (AMD EPYC).", "r²SCAN+U single point, 9 runs (spin-polarised): from 58 s (64 atoms, 3×3×3 k-mesh) to 3.0 min (128 atoms, 16 k-points, light settings) on 4 vCPUs, summing to 16 min.", "r²SCAN+U single point (128 atoms, 16 k-points, spin-polarised, light settings): 5 s on one H100 GPU.", "r²SCAN+U single point (128 atoms, 48 k-points, spin-polarised): 2.2 min on 16 vCPUs (AMD EPYC).", "r²SCAN+U search for the lowest filling of the orbitals, with its SCF unconverged (64 atoms, 4 k-points, spin-polarised, light settings): 4.2 min on 4 vCPUs (AMD EPYC).", "r²SCAN+U relaxation, 2 runs (spin-polarised): 7 s (128 atoms, 18 k-points, 6 steps) and 7 s (64 atoms, 5×5×5 k-mesh, 7 steps) on one H100 GPU.", "r²SCAN+U single point, 4 runs (spin-polarised): from 18 s (64 atoms, 36 k-points, light settings) to 87 s (64 atoms, 96 k-points) on 16 vCPUs (Intel Xeon), summing to 3.2 min.", "r²SCAN+U relaxation (64 atoms, 36 k-points, spin-polarised, 6 steps): 28 s on 16 vCPUs (AMD EPYC).", "r²SCAN+U single point with band energies, 2 runs (64 atoms, 96 k-points, spin-polarised): 57 s (bands at 48 k-points) and 83 s (bands at 22 k-points) on 16 vCPUs.", "Together these used 3.5 vCPU-hours and 19 s of an H100."]}}